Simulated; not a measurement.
{"formula": "Cu2HgSiS4", "space_group": "Pmn2_1", "property": "point defect", "of": {"defect": "Cu on Hg's site"}, "method": {"name": "r²SCAN supercell at one k-point, searched from several starting structures in PBEsol, corrected for its size, and set against HSE06's band edges", "program": "VASP 6.6.1, with our DFT code for the band edges and the permittivity, and pydefect 0.10.1 for the correction", "known_error": "This sort of defect wasn't checked systematically, but donors' levels deeper than 0.1 eV were 0.4 eV from measured ones on average, and anion vacancies' 0.6 eV; formation energies were 0.5 eV off for Schottky and Frenkel pairs, nearly all in halides, and a like calculation of neutral oxygen vacancies was 0.8 eV off."}, "notes": ["Charges from +1 to −3 were calculated, in a supercell of 64 atoms whose images lie 11.8 Å apart. There, at one mean-value k-point, away from Γ, VASP relaxed 14 defect structures with PBEsol, and then, with r²SCAN, the best at each charge that the defect held. A relaxation stops, often at its first step in the second functional, once it is predicted to gain under 4 meV more in the first or 8 meV in the second, and that gain is counted. One that runs out of steps may have up to 50 meV left. The size correction (after Kumagai and Oba) uses a static permittivity of 10.2 to 15.0 by axis.", "Where Cu has a partly filled d or f shell, its levels are less sure, since r²SCAN misplaces such a shell.", "The remaining notes are on the crystal's structure and ground state.", "r²SCAN puts Cu's and Ag's filled d levels too high, so such a compound's gap is typically 0.6 to 1.1 eV too narrow, and can close."], "caution": "Some of these results are doubtful; see the notes after them.", "values": {"host_band_gap_eV": 1.64, "stable_charges": [0, -1], "transition_levels": [{"charges": "0/-1", "above_valence_band_eV": 0.07, "below_conduction_band_eV": 1.57, "kind": "shallow acceptor"}], "formation_energy_with_fermi_level_at_valence_band_top_eV": {"0": 0.91, "-1": 0.98}, "formation_energy_with_fermi_level_in_mid_gap_eV": 0.16, "growth_for_these_energies": {"favours_the_defect": "most", "chemical_potentials_from_elements_at_0_K_eV": {"Cu": -0.34, "Hg": 0.0}, "in_equilibrium_with": ["solid Cu₃SiS₄ from Alexandria"]}, "opposite_growth": {"chemical_potentials_from_elements_at_0_K_eV": {"Cu": -0.36, "Hg": 0.0}, "in_equilibrium_with": ["elemental Hg", "solid HgS from the Materials Project", "solid SiS₂ from the Materials Project"], "adds_to_formation_energy_eV": 0.02}}, "structure": {"cell": {"a": 7.609, "b": 6.447, "c": 6.266}, "sites": [["Cu", "4b", 0.2489, 0.1734, 0], ["Hg", "2a", 0, 0.3478, 0.4948], ["Si", "2a", 0, 0.6813, 0.0055], ["S", "2a", 0, 0.3576, 0.0893], ["S", "2a", 0, 0.7116, 0.6647], ["S", "4b", 0.2228, 0.8407, 0.1362]], "relaxed_in": "r²SCAN", "starting_structure": "a calculated one from the Materials Project"}, "ground_state": {"method": "r²SCAN", "program": "our DFT code", "energy_above_hull_meV_per_atom": 0, "magnetic_order": "none"}, "notes_on_the_results": {"notes": ["Aligned by the mean electrostatic potential, HSE06's valence-band top lies 0.72 eV below r²SCAN's, and its conduction-band bottom 0.17 eV above r²SCAN's, whose gap is 0.75 eV with the supercell's settings. These values leave out spin–orbit coupling, which hardly changes the ground state's gap. Unless it is said below, a deep level stays put while those edges move, so its depth changes by that edge's shift.", "The level (0/−1) is shallow: no deeper state of its hole was found by a search that began in PBEsol, and a hydrogen-like model with a calculated band mass of 0.73 free-electron masses binds it by roughly 0.065 eV.", "At a charge of −1, it has 4 S at 2.32 to 2.40 Å, where Hg had 4 S at 2.54 to 2.59 Å.", "With the Fermi level at the valence-band top, the formation energy is 5.47 eV at a charge of −3. By these runs that charge is never stable, and in a larger cell the defect may not keep it.", "With the Fermi level less than 0.66 eV below the conduction-band bottom its energy is below zero, so it would form until it had pushed the Fermi level back.", "Places off the site weren't searched at a charge of −1, and so small an ion may lie lower at one. Only the nearest neighbours are listed, so longer bonds may be left out."]}, "run_times": {"this_property": ["Our DFT code, r²SCAN single point (16 atoms, 36 k-points): 13 s on 4 vCPUs (AMD EPYC).", "Our DFT code, HSE06 single point with band energies (16 atoms, 54 k-points, bands at 2 k-points): 2.4 min on 16 vCPUs (AMD EPYC).", "Our DFT code, r²SCAN single point with band energies (16 atoms, 64 k-points, bands at 4 k-points): 13 s on 4 vCPUs (AMD EPYC).", "Our DFT code, r²SCAN DFPT Γ-point phonons, permittivity and Born charges with their ground state (16 atoms, 120 k-points, 504-point k-mesh for the density and further k-points of its own for the field's response): 3.1 min on 16 vCPUs (AMD EPYC).", "pydefect, finite-size charge corrections, 14 runs: 2 to 3 s each on 4 vCPUs, summing to 30 s.", "Its runs, timed or not, include those on the perfect crystal, and any on an element, but not those behind its hull of competing phases."]}}